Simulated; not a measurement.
{"formula": "K4Pa3UN8", "space_group": "R-3m", "property": "magnetic ground state among collinear orders", "method": {"name": "r²SCAN", "program": "dft", "known_error": "On compounds of Ce, Yb and the actinides in our tests, it told rightly whether a magnet has a net moment or is an antiferromagnet in 29 of 41, and gave moments to 30 of 43 that have no magnetic order. Its competing phases and elements may have used any of our builds. Put on one zero, their energies agreed within 0.13 meV per atom in nine of ten, but about one magnetic run in fifty ended in another state."}, "notes": ["The moments are spins alone, and a site's is that within a sphere whose radius is about 0.4 of its atom's shortest bond.", "The values with spin–orbit coupling rest on a further run, with no atom moved and the spins started along c. All the others leave it out. A small change in an actinide's spin doesn't show that the coupling matters little.", "Few compounds of Pa have been made, so a missing competing phase is likelier than usual.", "A partly filled 5f shell has several states in r²SCAN, and a calculation can end in one that is up to 0.1 eV per atom above the lowest, with another gap and another ranking of the magnetic orders. In our tests against measurement, r²SCAN bound U₂N₃ too strongly, by 0.12 to 0.15 eV per atom, though it had UN's formation energy right.", "The moments on uranium are the spins alone, without the orbital moment, which opposes the spin and is usually as large or larger. The real moments on uranium, and their order, may be quite different, or they may vanish.", "r²SCAN puts the filled 5f levels of uranium too high and the empty ones too low, so the real gap may be much wider than r²SCAN's.", "With spin–orbit coupling a gap in r²SCAN is usually too narrow, so it needn't be nearer the real one than the gap without."], "caution": "Some of these results are doubtful; see the notes after them.", "structure": {"cell": {"a": 7.17, "c": 19.137}, "sites": [["K", "3a", 0, 0, 0], ["K", "9e", 0.5, 0, 0], ["Pa", "9d", 0.5, 0, 0.5], ["U", "3b", 0, 0, 0.5], ["N", "6c", 0, 0, 0.2202], ["N", "18h", 0.1652, 0.8348, 0.5537]], "relaxed_in": "r²SCAN", "starting_structure": "a calculated one from the Alexandria database"}, "values": {"magnetic_order": "antiferromagnetic", "kind_of_order_is_decided_in_this_method": true, "net_moment_μB_per_formula_unit": 0.0, "site_moments_μB": {"U": [0.94, -0.94]}, "with_spin_orbit": {"sizes_of_spin_moments_μB": {"U": 0.84}}, "without_it_on_the_same_k_points": {"sizes_of_spin_moments_μB": {"U": 0.94}}, "list_of_orders": [{"order": "the ground state's order (spins opposed in 2/3 of the U–U pairs at 7.17 Å and 2/3 at 7.60 Å)", "energy_meV_per_magnetic_atom": -0.5}, {"order": "spins opposed in 2/3 of the U–U pairs at 7.17 Å and 1/3 at 7.60 Å", "energy_meV_per_magnetic_atom": -0.4}, {"order": "spins opposed in none of the U–U pairs at 7.17 Å and all at 7.60 Å", "energy_meV_per_magnetic_atom": -0.4}, {"order": "parallel spins", "energy_meV_per_magnetic_atom": 0}]}, "ground_state": {"method": "r²SCAN", "program": "dft", "energy_above_hull_meV_per_atom": 0}, "notes_on_the_results": {"notes": ["By their coarse meshes of k-points, the list's energies can be several meV off.", "Spins are opposed in 2/3 of the U–U pairs at 7.17 Å and in 2/3 at 7.60 Å. The spins form alternating (012) layers, 5.2 Å apart. With its spins parallel, the net moment is 1.00 μB per formula unit, which counts the spin outside the spheres too. The spins lie 7.2 Å or more apart and hardly couple, so they would be paramagnetic at all but the lowest temperatures.", "This is the lowest state found from five collinear starts. The list's distances and energies, per U, are from rougher runs with fewer k-points, on the structure relaxed from parallel spins. With the full k-points, and relaxed only where that promised a gain, this state lies 0.5 meV per U below parallel spins. Relaxing this order promised next to no gain, so its structure is the one to which the parallel start relaxed. The list leaves out the state without moments, which lies at +497."]}}